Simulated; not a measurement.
{"formula": "LaPdPtZn", "space_group": "R3m", "property": "orbital make-up of the electronic states", "method": {"name": "r²SCAN, with Löwdin's projections of the states", "program": "our DFT code", "known_error": "In our tests on 61 crystals, our DFT code and VASP agreed within 0.05 eV on a centre and 1 point on a share nine times in ten, but another choice of orbitals often changes a share by 10 to 60% of itself, and typically moves a centre by 0.1 eV, or by 0.3 for an early metal's d and 0.7 for a metal's p."}, "notes": ["Our DFT code projects the states on free atoms' orbitals, made orthogonal by Löwdin's method, and our own script averages over energy, so counts and shares are approximate.", "A shell's centre is the mean energy of the middle 80% of its filled states, over all its element's atoms, and its marks are the means around their 10% and 90% points. Its count includes its share of the bonds, so a formally empty shell has one too.", "In our tests against measurement (in arXiv:1505.05245 and arXiv:2007.11150), r²SCAN put the d states of Zn and Cd 1.6 to 3.2 eV too high.", "Energies are from the Fermi level, and states are counted down to −12 eV, or −17 for La 5d and Zn 3d. A shell may have gaps between its marks, so its centre is a mean and needn't be a level. Weight in a distant band can pull a mark far out, and the centre too.", "Densities of states are of both spins, and are converged to about 5%, except beside narrow peaks and in dips. Those at the Fermi level are averaged over about 0.1 eV, so beside a steep edge they take in its tail.", "The d shell of La is wide enough to take in part of the neighbours' states, so its weight in the filled states and at the Fermi level can be too high.", "The f shell of La is empty in the free atom, so its count is mixed in from other states, and its weight in the filled states and at the Fermi level depends much on the projection.", "These states are calculated without spin–orbit coupling, which would split Pt 5d."], "caution": "Some of these results are doubtful; see the notes after them.", "structure": {"cell": {"a": 4.383, "c": 14.827}, "sites": [["La", "3a", 0, 0, 0], ["Pd", "3a", 0, 0, 0.208], ["Pt", "3a", 0, 0, 0.7879], ["Zn", "3a", 0, 0, 0.4945]], "relaxed_in": "r²SCAN", "starting_structure": "a calculated one from the Alexandria database"}, "values": {"filled_shells": {"La 5d": {"electrons_per_atom": 2.1, "centre_eV": -2.62, "lower_mark_eV": -5.5, "upper_mark_eV": -0.4}, "La 4f": {"electrons_per_atom": 0.2, "centre_eV": -2.26, "lower_mark_eV": -4.4, "upper_mark_eV": -0.3}, "Pd 4d": {"electrons_per_atom": 9.4, "centre_eV": -3.05, "lower_mark_eV": -4.6, "upper_mark_eV": -1.8}, "Pt 5d": {"electrons_per_atom": 9.1, "centre_eV": -3.19, "lower_mark_eV": -4.8, "upper_mark_eV": -1.8}, "Zn 3d": {"electrons_per_atom": 10.0, "centre_eV": -7.28, "lower_mark_eV": -7.5, "upper_mark_eV": -6.6}}, "states_at_the_fermi_level_per_eV_per_atom": 0.36, "mean_states_per_eV_per_atom_in_ranges_from_the_fermi_level": {"−1.5 to 0 eV": 0.41, "−0.3 to 0 eV": 0.46, "0 to 0.3 eV": 0.33, "0 to 1.5 eV": 0.59}, "shares_at_the_fermi_level_percent": {"La 5d": 37, "Pt 5d": 10, "Pd 4d": 8, "La 4f": 4, "Zn 3d": 1, "the rest": 41}, "states_at_the_fermi_level_per_eV_per_atom_of_its_element": {"La 5d": 0.54, "La 4f": 0.059, "Pd 4d": 0.11, "Pt 5d": 0.14, "Zn 3d": 0.01}}, "ground_state": {"method": "r²SCAN", "program": "our DFT code", "energy_above_hull_meV_per_atom": 30, "magnetic_order": "none"}, "notes_on_the_results": {"notes": ["Within 1.5 eV of the Fermi level the density of states, per eV and atom and averaged over about 0.1 eV, is highest (1.06) at +1.40 eV. Within 1.5 eV of the Fermi level it is lowest (0.28) at −0.45 eV.", "The rest of the states lies in shells that aren't named, such as most elements' outer s, or in no orbital, as between the atoms. At the Fermi level it is so large that the named shells are a poor description. Most metals' empty p shells aren't projected on, so their neighbours' counts and shares take in part of that weight."]}, "run_times": {"this_property": ["Our DFT code, r²SCAN single point with density of states (4 atoms, 10×10×10 k-mesh, 18×18×18 k-mesh for the density of states): 61 s on 4 vCPUs (AMD EPYC)."]}}